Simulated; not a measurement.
{"formula": "AgGaP2Se6", "space_group": "P-31c", "property": "point defect", "of": {"defect": "Se vacancy"}, "method": {"name": "r²SCAN+rVV10 supercell at one k-point, searched from several starting structures in PBEsol, corrected for its size, and set against HSE06's band edges", "program": "VASP 6.6.1, with our DFT code for the band edges and the permittivity, and pydefect 0.10.1 for the correction", "known_error": "Seven anion vacancies' levels were 0.6 eV from measured ones on average; formation energies were 0.5 eV off for Schottky and Frenkel pairs, nearly all in halides, and a like calculation of neutral oxygen vacancies was 0.8 eV off."}, "notes": ["Charges from +2 to −2 were calculated, in a supercell of 60 atoms whose images lie 11.0 Å apart. There, at one mean-value k-point, away from Γ, VASP relaxed 14 defect structures with PBEsol, and then, with r²SCAN+rVV10, the best at each charge that the defect held. A relaxation stops, often at its first step in the second functional, once it is predicted to gain under 4 meV more in the first or 8 meV in the second, and that gain is counted. One that runs out of steps may have up to 50 meV left. The size correction (after Kumagai and Oba) uses a static permittivity of 6.4 to 18.6 by axis.", "The remaining notes are on the crystal's structure and ground state.", "A real form can lie above another if it is made at high pressure or temperature. DFT can also misrank two forms, as r²SCAN puts rutile above anatase, and hcp Co above bcc.", "r²SCAN+rVV10 puts Cu's and Ag's filled d levels too high, so such a compound's gap is typically 0.6 to 1.1 eV too narrow, and can close."], "caution": "Some of these results are doubtful; see the notes after them.", "values": {"host_band_gap_eV": 1.36, "stable_charges": [0], "transition_levels": [], "formation_energy_with_fermi_level_at_valence_band_top_eV": {"0": 0.54, "-1": 2.19}, "formation_energy_with_fermi_level_in_mid_gap_eV": 0.54, "growth_for_these_energies": {"favours_the_defect": "most", "chemical_potentials_from_elements_at_0_K_eV": {"Se": -0.17}, "in_equilibrium_with": ["elemental P", "solid AgGaSe₂ from the Materials Project"]}, "opposite_growth": {"chemical_potentials_from_elements_at_0_K_eV": {"Se": 0.0}, "in_equilibrium_with": ["elemental Se"], "adds_to_formation_energy_eV": 0.17}}, "structure": {"cell": {"a": 6.372, "c": 13.404}, "sites": [["Ag", "2c", "1/3", "2/3", 0.25], ["Ga", "2a", 0, 0, 0.25], ["P", "4f", "1/3", "2/3", 0.6665], ["Se", "12i", 0.0171, 0.32, 0.6222]], "relaxed_in": "r²SCAN+rVV10", "starting_structure": "a measured one from the Crystallography Open Database"}, "ground_state": {"method": "r²SCAN+rVV10", "program": "our DFT code", "energy_above_hull_meV_per_atom": 6, "magnetic_order": "none"}, "notes_on_the_results": {"notes": ["Aligned by the mean electrostatic potential, HSE06's valence-band top lies 0.36 eV below r²SCAN+rVV10's, and its conduction-band bottom 0.22 eV above r²SCAN+rVV10's, whose gap is 0.78 eV with the supercell's settings. Unless it is said below, a deep level stays put while those edges move, so its depth changes by that edge's shift.", "The defect is neutral at every Fermi level, with no level in the gap. No negative state was found to be stable in the gap (though the crossing (0/−1) lies only 0.29 eV inside the conduction band).", "At a charge of 0, its nearest P (at first 2.20 Å away) moves about 0.3 Å inwards, and its nearest Ga (at first 2.62 Å away) moves about 0.45 Å outwards.", "These numbers aren't settled, and are only for information. With the Fermi level at the valence-band top, the formation energy came out at 4.18 eV at a charge of −2.", "The remaining notes are on the crystal's structure and ground state.", "The crystal lies 6 meV per atom above another structure of this formula, a measured one (COD 1509346) in space group Pbca."]}, "run_times": {"this_property": ["Our DFT code, r²SCAN single point, 2 runs (20 atoms): 14 s (32 k-points) and 25 s (108 k-points) on 4 vCPUs (AMD EPYC).", "Our DFT code, r²SCAN single point with band energies, 3 runs (20 atoms, 75 k-points): from 13 s (bands at 33 k-points) to 18 s (bands at 54 k-points) on 16 vCPUs (AMD EPYC), summing to 44 s.", "Our DFT code, HSE06 single point with band energies (20 atoms, 48 k-points, bands at 2 k-points): 2.4 min on 32 vCPUs (AMD EPYC).", "Our DFT code, r²SCAN single point with band energies (20 atoms, 48 k-points, bands at 4 k-points): 22 s on 4 vCPUs (AMD EPYC).", "Our DFT code, r²SCAN DFPT Γ-point phonons, permittivity and Born charges with their ground state (20 atoms, 75 k-points, 147-point k-mesh for the density and further k-points of its own for the field's response): 2.8 min on 16 vCPUs (AMD EPYC).", "pydefect, finite-size charge corrections, 13 runs: 2 to 3 s each on 4 vCPUs (AMD EPYC), summing to 36 s.", "Its runs, timed or not, include those on the perfect crystal, and any on an element, but not those behind its hull of competing phases."]}}